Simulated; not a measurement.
{"material": "amorphous Si₂₇As₁₉Te₃₁Se₂₃", "family": "infrared chalcogenide glasses", "design": {"base": "Te", "second": "Se", "second_percent": 23, "third": "As", "third_percent": 19, "fourth": "Si", "fourth_percent": 27}, "nominal_atomic_percent": {"As": 19.0, "Se": 23.0, "Si": 27.0, "Te": 31.0}, "method": "One cell of this glass, which learned potentials quenched from the melt and DFT then relaxed. One cell's values scatter about the glass's. The melts were cooled under a load, which was chosen to bring six trial glasses near their measured densities. So fast a quench leaves more disorder than a real glass has, and the composition may really crystallise or unmix. VASP then calculated the cells in r²SCAN+rVV10 at one k-point, without spin. A cell counts as relaxed if no force is over 0.15 eV/Å. A learned potential proposes how the ions follow a strain or a field, and directions in which it slides are pinned. That can leave one cell's modulus a fifth too high. The moduli are Voigt's averages, an upper bound. Neighbours are counted within 0.4 Å of the sum of their covalent radii but not across four-membered rings, and their means are over the atoms. The mean bond length averages each kind of bond's median. The formation energy is from the elements' crystals and molecules, whose runs had their own cutoff and k-meshes, with no correction. The electrons' responses are plain r²SCAN's. The spectrum is of independent electrons on a finer mesh, with the empty bands raised by HSE06's shift. Tauc's line is fitted where α is 100,000 to 400,000 per cm. The index is at 1550 nm, from that spectrum alone. The index leaves out the defects' absorption, below the Tauc gap or under 0.25 eV in r²SCAN. A nearly gapless cell's index can be a fifth from the others'.", "check_against_measurements": {"summary": "Against measurements on chalcogenide films and glasses, this method's mean error, and its root-mean-square error in a change, were: density 3% low and 4% (32 cases, and 1 with no value); Young's modulus 14% low and 20% (32 cases); index 7% high and 11% (18 cases); dielectric constant κ 4% high and 24% (8 cases, and 2 with no value); Tauc gap 22% low and 29% (27 cases). Over amorphous materials of all sorts, they were 1% high and 2% for 50 bond lengths, and 1% high and 13% for 53 coordination numbers. Between like materials the Tauc gap did no better than predicting no change. There were too few cases to judge dielectric constant κ. No formation energy or thermal conductivity was compared.", "properties": {"density": {"bar": "met", "least_change_taken_as_resolved": "10%"}, "Young's modulus": {"bar": "missed, with an error in a change of 20%, against a bar of 13% and 44% for predicting no change", "least_change_taken_as_resolved": "22%"}, "refractive index": {"bar": "missed, with an error in a change of 11%, against a bar of 3.5% and 22% for predicting no change", "least_change_taken_as_resolved": "13%"}, "mean bond length": {"bar": "missed, with an error in a change of 2.7% among films, against a bar of 2% and 22% for predicting no change", "least_change_taken_as_resolved": "4%"}, "mean coordination number": {"bar": "missed, with an error in a change of 13% (15% among films), against a bar of 10% and 69% for predicting no change", "least_change_taken_as_resolved": "17%"}}, "failed": {"Tauc gap, between like materials": "an error in a change of 29%, against a bar of 9% and 24% for predicting no change"}}, "atoms_in_the_cell": {"As": 20, "Se": 24, "Si": 28, "Te": 32}, "density_g_per_cm3": 4.178, "youngs_modulus_gpa": 19.647, "mean_coordination": 2.712, "mean_bond_length_angstrom": 2.448, "formation_energy_ev_per_atom": -0.093, "bulk_modulus_gpa": 14.719, "shear_modulus_gpa": 7.689, "failures": [], "structure_from_the_learned_potential": {"cubic_cell_side_angstrom": 14.851, "positions_angstrom": {"As": [[10.574, 9.49, 1.792], [6.129, 12.741, 12.731], [1.1, 11.983, 2.344], [7.248, 1.813, 7.439], [13.731, 1.419, 2.849], [9.15, 14.624, 12.635], [3.217, 5.282, 10.301], [1.708, 10.866, 8.367], [10.016, 1.567, 14.079], [8.908, 12.035, 8.662], [10.976, 10.74, 8.992], [9.284, 6.106, 5.749], [7.841, 8.392, 7.603], [8.142, 13.375, 4.922], [6.111, 7.607, 14.475], [2.68, 6.365, 13.997], [10.292, 4.97, 7.731], [13.665, 5.559, 14.634], [13.775, 6.595, 2.09], [7.168, 2.964, 11.612]], "Se": [[6.179, 8.564, 9.348], [5.164, 6.521, 5.911], [12.612, 3.476, 0.341], [4.319, 3.287, 9.378], [0.623, 0.697, 1.239], [0.097, 0.32, 4.658], [13.019, 2.421, 11.516], [14.439, 9.382, 4.548], [12.75, 7.179, 6.591], [3.295, 10.17, 4.413], [9.901, 9.996, 5.406], [7.135, 9.62, 13.779], [10.294, 1.467, 9.538], [0.389, 10.91, 11.98], [1.493, 3.129, 13.03], [4.77, 4.94, 2.758], [14.751, 9.258, 8.546], [1.706, 6.45, 4.682], [3.4, 10.708, 13.305], [10.265, 4.847, 12.532], [9.341, 8.151, 11.14], [5.377, 11.061, 1.716], [13.777, 13.299, 9.89], [1.656, 3.997, 1.854]], "Si": [[7.463, 7.055, 10.469], [3.762, 12.979, 12.848], [9.873, 8.634, 8.958], [1.364, 14.282, 2.983], [0.955, 12.227, 10.2], [11.601, 3.089, 13.157], [8.221, 10.607, 6.91], [6.398, 5.783, 4.127], [13.509, 9.354, 6.645], [1.187, 11.042, 4.56], [11.63, 10.783, 6.731], [11.7, 11.752, 14.523], [8.672, 3.432, 13.409], [1.076, 4.719, 14.605], [9.557, 13.566, 6.914], [8.358, 1.053, 10.772], [2.649, 3.492, 7.852], [13.355, 12.228, 11.877], [13.827, 4.246, 10.32], [8.043, 6.716, 0.714], [5.442, 11.079, 14.256], [3.471, 11.845, 2.788], [11.425, 6.938, 8.45], [3.664, 5.249, 4.742], [1.22, 6.167, 2.466], [7.056, 14.657, 13.809], [1.144, 4.627, 11.299], [9.48, 0.991, 7.453]], "Te": [[13.069, 13.772, 13.862], [13.016, 10.16, 1.116], [10.649, 6.287, 3.521], [9.542, 11.853, 0.952], [1.028, 7.085, 12.076], [5.422, 1.611, 13.06], [11.966, 13.221, 6.235], [11.033, 1.996, 5.712], [7.576, 7.766, 3.02], [12.737, 6.521, 10.597], [1.906, 5.885, 8.094], [7.997, 3.996, 4.877], [7.81, 4.206, 0.828], [7.397, 14.666, 1.428], [6.288, 11.662, 5.802], [11.322, 10.798, 12.214], [7.97, 5.002, 9.001], [6.675, 0.696, 5.174], [2.286, 8.016, 1.113], [11.947, 14.411, 2.332], [9.787, 0.985, 3.25], [3.315, 2.878, 5.507], [13.64, 3.363, 7.953], [3.311, 14.42, 14.778], [12.944, 4.764, 3.741], [2.904, 13.778, 10.557], [0.842, 12.564, 6.564], [3.768, 14.179, 3.737], [0.948, 1.825, 8.739], [6.66, 14.796, 9.253], [10.272, 7.625, 14.763], [6.176, 6.026, 12.358]]}}, "structure_relaxed_by_dft": {"cubic_cell_side_angstrom": 14.865, "positions_angstrom": {"As": [[10.377, 9.204, 2.038], [6.174, 12.549, 12.422], [1.117, 11.945, 2.316], [7.276, 1.946, 7.425], [13.999, 1.528, 2.854], [9.292, 14.616, 12.481], [3.209, 5.209, 10.292], [1.611, 10.902, 8.428], [9.984, 1.515, 14.089], [8.958, 12.158, 8.695], [11.02, 10.822, 9.028], [9.252, 6.197, 5.79], [7.86, 8.497, 7.636], [8.18, 13.515, 4.939], [6.089, 7.597, 14.484], [2.742, 6.311, 14.003], [10.262, 5.013, 7.758], [13.708, 5.556, 14.62], [13.806, 6.641, 2.056], [7.156, 2.917, 11.653]], "Se": [[6.173, 8.661, 9.37], [5.172, 6.397, 5.944], [12.638, 3.493, 0.392], [4.308, 3.224, 9.333], [0.8, 0.721, 1.213], [0.296, 0.294, 4.623], [13.003, 2.424, 11.581], [14.523, 9.321, 4.594], [12.635, 7.263, 6.589], [3.337, 10.134, 4.368], [9.923, 10.12, 5.444], [7.24, 9.561, 13.833], [10.311, 1.642, 9.516], [0.294, 10.98, 12.036], [1.516, 3.109, 13.036], [4.76, 4.84, 2.772], [14.7, 9.251, 8.566], [1.703, 6.411, 4.693], [3.496, 10.556, 13.001], [10.262, 4.852, 12.601], [9.325, 8.218, 11.169], [5.27, 10.822, 1.502], [13.677, 13.419, 10.034], [1.645, 3.994, 1.853]], "Si": [[7.442, 7.14, 10.48], [3.814, 12.869, 12.676], [9.89, 8.718, 8.998], [1.496, 14.236, 2.915], [0.826, 12.292, 10.23], [11.594, 3.091, 13.235], [8.231, 10.717, 6.955], [6.38, 5.715, 4.123], [13.5, 9.397, 6.65], [1.228, 11.017, 4.539], [11.666, 10.876, 6.761], [11.522, 11.952, 14.652], [8.658, 3.402, 13.408], [1.101, 4.712, 14.608], [9.587, 13.668, 6.934], [8.402, 1.1, 10.741], [2.597, 3.392, 7.844], [13.283, 12.309, 12.009], [13.783, 4.264, 10.377], [7.967, 6.655, 0.738], [5.468, 10.982, 14.066], [3.485, 11.735, 2.661], [11.388, 6.982, 8.488], [3.638, 5.18, 4.752], [1.215, 6.162, 2.47], [7.152, 14.39, 13.524], [1.123, 4.577, 11.279], [9.495, 1.086, 7.446]], "Te": [[13.082, 13.833, 14.034], [12.648, 10.393, 1.472], [10.598, 6.374, 3.473], [9.596, 12.251, 1.469], [1.062, 7.038, 12.079], [5.556, 1.475, 13.226], [12.009, 13.318, 6.283], [11.162, 2.132, 5.785], [7.435, 7.746, 3.021], [12.707, 6.552, 10.631], [1.871, 5.796, 8.09], [8.111, 4.026, 4.848], [7.759, 4.144, 0.816], [7.548, 14.155, 1.141], [6.347, 11.723, 5.696], [11.168, 10.941, 12.371], [7.918, 5.106, 8.974], [6.594, 0.738, 5.241], [2.311, 7.986, 1.096], [12.112, 14.598, 2.462], [10.075, 1.342, 3.336], [3.215, 2.806, 5.486], [13.624, 3.349, 8.021], [3.419, 14.155, 14.718], [12.915, 4.881, 3.747], [2.862, 13.763, 10.469], [0.845, 12.56, 6.543], [3.927, 14.074, 3.548], [0.866, 1.761, 8.782], [6.701, 0.018, 9.196], [10.242, 7.59, 0.008], [6.19, 6.037, 12.353]]}}, "run_times": ["melt and quench on a learned NEP in LAMMPS, and an anneal on PET-MAD-S 1.6, 6 runs (96 to 104 atoms): 1,211 to 1,354 s each on 4 vCPUs (AMD EPYC).", "r²SCAN+rVV10 relaxation in VASP, 6 runs (96 to 104 atoms): 685 to 1,438 s each on 16 vCPUs (AMD EPYC, Intel Xeon).", "r²SCAN response to a field in VASP, 4 runs (96 to 104 atoms): 1,400 to 2,721 s each on 16 vCPUs (AMD EPYC, Intel Xeon).", "r²SCAN+rVV10 force constants in VASP, 4 runs (96 to 104 atoms): 644 to 1,338 s each on 16 vCPUs (AMD EPYC).", "r²SCAN+rVV10 elastic constants in VASP, 6 runs (96 to 104 atoms): 755 to 1,444 s each on 16 vCPUs (AMD EPYC).", "HSE06 levels in VASP, 4 runs (96 to 104 atoms): 176 to 324 s each on 16 vCPUs (AMD EPYC, Intel Xeon).", "r²SCAN optical spectrum in VASP, 4 runs (96 to 104 atoms): 793 to 1,130 s each on 16 vCPUs (AMD EPYC, Intel Xeon)."]}